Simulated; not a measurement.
{"formula": "BaCa2Bi2O7", "space_group": "I4/mmm", "property": "plasma frequency and Fermi velocity", "method": {"name": "r²SCAN", "program": "The DFT code and BoltzTraP2 26.3.1", "known_error": "In our tests on 28 metals, its plasma frequencies missed the measured ones by 13% in the median and were mostly too high, most of all in the magnets Fe and FeSn, at 1.7 and 2.6 times the measured."}, "notes": ["BoltzTraP2 interpolated the bands from 484 irreducible k-points. The sums over the Fermi surface are at 300 K, without spin–orbit coupling. The plasma frequency is Drude's, unscreened. All electrons are taken to have one mean free path λ, which isn't calculated. Correlations that make electrons heavier are left out."], "caution": "Some of these results are doubtful; see the notes after them.", "structure": {"cell": {"a": 4.508, "c": 18.85}, "sites": [["Ba", "2a", 0, 0, 0], ["Ca", "4d", 0, 0.5, 0.25], ["Bi", "4e", 0, 0, 0.3867], ["O", "2b", 0, 0, 0.5], ["O", "4e", 0, 0, 0.2686], ["O", "8g", 0, 0.5, 0.1162]], "relaxed_in": "r²SCAN", "starting_structure": "a calculated one from the Alexandria database"}, "values": {"plasma_frequency_eV": 3.06, "rms_fermi_velocity_1e5_m_per_s": 6.08, "resistivity_times_mean_free_path_1e-16_ohm_m2": 33.4, "lowest_plasma_frequency_eV": 0.12, "highest_plasma_frequency_eV": 3.75, "resistivity_times_mean_free_path_along_best_axis_1e-16_ohm_m2": 22.3, "resistivity_times_mean_free_path_along_worst_axis_1e-16_ohm_m2": null}, "ground_state": {"method": "r²SCAN", "program": "dft", "energy_above_hull_meV_per_atom": 102, "magnetic_order": "none"}, "notes_on_the_results": {"notes": ["The plasma frequency is 3.75 eV in the ab plane and 0.12 along c, with a root mean square of 3.06. On their own k-mesh, these sums have 0.15 states per eV and atom at the Fermi level.", "The resistivity times λ is 22.3 × 10⁻¹⁶ Ω m² in the ab plane and 21000 along c, with a harmonic mean of 33.4. A product of over 999 isn't given as a value, since it is only rough, and the k-mesh's noise can make it far too low.", "A plasma frequency under 0.2 eV may be mostly the k-mesh's noise.", "The remaining notes are on the crystal's structure and ground state.", "The crystal's relaxation began in space group Imm2 with 12 atoms in the primitive cell, and ended within 0.03 Å of the higher symmetry of space group I4/mmm.", "By the formula's charges, its Bi has a partly filled s shell, so in the real crystal those ions may split into two valences and open a gap. In our tests BaBiO₃, SrBiO₃ and BiO₂ were metals with one Bi site, but had gaps in lower forms with two."]}, "run_times": {"this_property": ["r²SCAN single point with band energies, 5 runs (12 atoms, 243 k-points): from 15 s (bands at 192 k-points) to 22 s (bands at 320 k-points) on 16 vCPUs (AMD EPYC), summing to 97 s.", "BoltzTraP2, band interpolation and Boltzmann transport, 3 runs (12 atoms, 2 bands): from 3 s (76 irreducible k-points) to 4 s (484 irreducible k-points) on 4 vCPUs (AMD EPYC), summing to 10 s.", "Together these used 27 vCPU-minutes."]}}